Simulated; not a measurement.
{"formula": "Y2MgRh5B2", "space_group": "P4/mbm", "property": "electric field gradients and quadrupole couplings", "method": {"name": "r²SCAN", "program": "dft", "known_error": "In our tests on 74 crystals, 83 quadrupole couplings of various elements lay typically 10% from the measured ones, and within 25% four times in five, though small ones can be far off."}, "notes": ["The gradients are for atoms at rest. Vzz is the tensor's principal value of largest size. A coupling is the size of eQVzz/h, for the isotope's tabulated quadrupole moment Q (Stone, IAEA, INDC(NDS)-0833, 2021). A site's number counts its element's sites in the structure's order."], "caution": "Some of these results are doubtful; see the notes after them.", "values": {"sites": {"Y": {"Vzz_1e21_V_per_m2": 10.3, "asymmetry": 0.29}, "Mg": {"Vzz_1e21_V_per_m2": 0.34, "asymmetry": 0.0, "isotope": "25Mg", "quadrupole_coupling_size_MHz": 1.64, "highest_NQR_line_MHz": 0.492}, "Rh1": {"Vzz_1e21_V_per_m2": -9.92, "asymmetry": 0.05}, "Rh2": {"Vzz_1e21_V_per_m2": -4.39, "asymmetry": 0.52}, "B": {"Vzz_1e21_V_per_m2": 0.33, "asymmetry": 0.44, "Vzz_axis": "at right angles to c", "isotope": "11B", "quadrupole_coupling_size_MHz": 0.324, "highest_NQR_line_MHz": 0.167}}}, "structure": {"cell": {"a": 9.601, "c": 3.154}, "sites": [["Y", "4g", 0.1762, 0.6762, 0], ["Mg", "2a", 0, 0, 0], ["Rh", "2c", 0, 0.5, 0.5], ["Rh", "8j", 0.07, 0.2252, 0.5], ["B", "4g", 0.3773, 0.8773, 0]], "relaxed_in": "r²SCAN", "starting_structure": "a calculated one from the Alexandria database"}, "ground_state": {"method": "r²SCAN", "program": "dft", "energy_above_hull_meV_per_atom": 0, "magnetic_order": "none"}, "notes_on_the_results": {"notes": ["By Löwdin's projections, B's p orbital along the axis of Vzz holds 0.83 electrons, and the two across it 0.86 each on average. These counts move charge from anions to cations, so they compare only between sites with like neighbours, and to about 0.03 electron. In our tests an imbalance of under 0.2 electron followed the gradient poorly.", "At Y, Mg, Rh1 and Rh2, a coarser mesh of k-points may change the gradient by up to a quarter, or by 0.04 × 10²¹ V/m² where it is small."]}, "run_times": {"this_property": ["r²SCAN single point with electric field gradients, 2 runs (20 atoms): 15 s (324 k-points) and 22 s (640 k-points) on 16 vCPUs (Intel Xeon).", "r²SCAN single point (20 atoms, 324 k-points): 10 s on 16 vCPUs (AMD EPYC).", "Together these used 13 vCPU-minutes."]}}